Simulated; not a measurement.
{"formula": "AgRhF7", "space_group": "Pnma", "property": "band gap", "method": {"name": "HSE06, without phonons or spin–orbit coupling", "program": "dft", "known_error": "In our one test on a magnet of a 4d or 5d metal HSE06's gap was about 2 eV wider than the measured one, and in 44 magnetic insulators of 3d metals it missed by 0.7 eV on average."}, "notes": ["Coordinates of k are in the reciprocal axes of the conventional cell.", "The remaining notes are on the crystal's structure and ground state.", "r²SCAN can choose the wrong magnetic order, or give one to a crystal that really has none."], "caution": "The crystal's structure or ground state is in some doubt; see the notes after the results.", "values": {"band_gap_eV": 1.95, "gap_type": "direct", "valence_top_at": "zone-boundary point k = (0.5, 0, 0)", "conduction_bottom_at": "zone-boundary point k = (0.5, 0, 0)", "least_direct_gap_eV": 1.95}, "structure": {"cell": {"a": 7.724, "b": 7.001, "c": 10.174}, "sites": [["Ag", "4c", 0.1489, 0.25, 0.2435], ["Rh", "4c", 0.307, 0.25, 0.5587], ["F", "4c", 0.0259, 0.25, 0.0149], ["F", "4c", 0.0928, 0.25, 0.6306], ["F", "4c", 0.4014, 0.25, 0.1898], ["F", "8d", 0.1182, 0.5631, 0.1808], ["F", "8d", 0.2385, 0.066, 0.4343]], "relaxed_in": "r²SCAN", "starting_structure": "a guess, made by putting other elements into another crystal's structure, and relaxing or resizing it with learned potentials"}, "ground_state": {"method": "r²SCAN", "program": "dft", "energy_above_hull_meV_per_atom": 0, "band_gap_eV": 0.36, "magnetic_order": "antiferromagnetic"}, "notes_on_the_results": {"notes": ["The remaining notes are on the crystal's structure and ground state.", "The ground state leaves out spin–orbit coupling, which is strong on Rh, and can change or remove the moments, and with them the order and any gap."]}, "run_times": {"this_property": ["HSE06 single point with band energies (36 atoms, 18 k-points, bands at 6 k-points, spin-polarised): 91 s on 32 vCPUs (AMD EPYC)."]}}